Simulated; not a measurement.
{"formula": "Tl2CeP2S7", "space_group": "P2_1/c", "property": "relaxed structure and ground state", "method": {"name": "r²SCAN0", "program": "The DFT code and perhaps", "in_general": "The crystal is relaxed with density functional theory in a plane-wave PAW code, using r²SCAN0, a hybrid of r²SCAN with a quarter of exact exchange, with spin. DFT starts from a learned potential's guess (PET-MAD or PET-OMat) where that lies near the starting structure, and from the starting structure too where the guess goes far. A few collinear magnetic orders are tried wherever a moment survives, and the relaxation keeps the starting symmetry unless such an order lowers it. All this is at 0 K, for perfectly ordered crystals, without zero-point energy, spin–orbit coupling, a Hubbard U or long-range dispersion forces. Here r²SCAN relaxes each crystal first and searches its magnetic orders. r²SCAN0 then relaxes it again on a coarser k-mesh, and its energy is corrected to the usual mesh by the change that r²SCAN shows between the two. In HSE06, where we tested it, that leaves an error of about 2 meV per atom in an insulator, and up to 20 in a metal. Where both functionals give a crystal no moments and a gap of over 0.15 eV, and r²SCAN shows that the coarser mesh displaces its structure, that is corrected in the same way.", "caveats": ["Elemental Ce has several states of the f electrons in r²SCAN0, and we haven't checked that the lowest is found. So a formation energy is less sure than usual.", "Spin–orbit coupling, which is left out, may narrow this gap. In our tests on 202 insulators with thallium, pooled over methods from PBE and r²SCAN to hybrids and G₀W₀, it took 0.15 eV off the gap in the median, and up to 1.0."]}, "notes": ["Ce's 4f electrons are in the valence. Functionals often place such levels poorly, and we haven't tested r²SCAN0 on them.", "Elemental Ce has several states of the f electrons in r²SCAN0, and we haven't checked that the lowest is found. So a formation energy is less sure than usual."], "structure": {"cell": {"a": 9.575, "b": 6.758, "c": 20.692, "beta": 109.07}, "sites": [["Tl", "4e", 0.1948, 0.0159, 0.3215], ["Tl", "4e", 0.241, 0.5254, 0.4889], ["Ce", "4e", 0.3373, 0.0301, 0.6527], ["P", "4e", 0.0251, 0.0079, 0.452], ["P", "4e", 0.4397, 0.5104, 0.3349], ["S", "4e", 0.0583, 0.2421, 0.5997], ["S", "4e", 0.0849, 0.7444, 0.0988], ["S", "4e", 0.232, 0.004, 0.7686], ["S", "4e", 0.2456, 0.0251, 0.4823], ["S", "4e", 0.4145, 0.0568, 0.2173], ["S", "4e", 0.4625, 0.7417, 0.4002], ["S", "4e", 0.4877, 0.2378, 0.8936]], "relaxed_in": "r²SCAN0", "starting_structure": "a measured one from the Crystallography Open Database", "before_relaxation": {"space_group": "P2_1/c", "cell": {"a": 9.27, "b": 6.675, "c": 20.486, "beta": 108.41}, "sites": [["Tl", "4e", 0.1752, 0.008, 0.313], ["Tl", "4e", 0.2458, 0.5123, 0.4899], ["Ce", "4e", 0.3383, 0.0226, 0.6518], ["P", "4e", 0.0329, 0.0063, 0.4533], ["P", "4e", 0.4324, 0.5118, 0.3349], ["S", "4e", 0.0519, 0.2447, 0.6005], ["S", "4e", 0.0733, 0.7485, 0.0998], ["S", "4e", 0.2194, 0.0004, 0.7659], ["S", "4e", 0.2609, 0.0204, 0.4885], ["S", "4e", 0.4106, 0.0529, 0.2159], ["S", "4e", 0.4497, 0.7477, 0.3991], ["S", "4e", 0.4736, 0.238, 0.8943]]}}, "values": {"volume_Å3_per_atom": 26.37, "density_g_per_cm3": 4.38, "formation_energy_eV_per_atom": -0.998, "band_gap_eV": 4.18, "least_direct_gap_eV": 4.2, "magnetic_order": "ferromagnetic", "net_spin_moment_μB_per_formula_unit": 1.0, "largest_atomic_spin_moment_μB": 0.99}, "measured": ["Measured at 175 K: a = 9.270 Å, b = 6.675 Å, c = 20.486 Å and β = 108.41° (McGuire et al., Chemistry of Materials, 2005; COD 4000520). The relaxed volume is 5.2% larger. In the measured cell, the relaxed fractional coordinates put every atom within 0.22 Å of its measured place."], "notes_on_the_results": {"notes": ["Relaxed Tl₂CeP₂S₇: space group P2_1/c, 48 atoms in the primitive cell, 26.37 Å³ per atom, 4.38 g/cm³", "Neighbours: Tl1 has 7 S at 3.15 to 3.76 Å [2 more S at 3.89 to 3.90 Å]. Tl2 has 9 S at 3.25 to 3.82 Å [1 more S at 3.96 Å]. Ce has 8 S at 2.89 to 3.35 Å. P1 has 3 S (1 at 2.00, 1 at 2.01 and 1 at 2.02 Å) and 1 P at 2.20 Å. P2 has 4 S (1 at 2.02, 2 at 2.03 and 1 at 2.05 Å). S1 has 1 P at 2.02 Å, 1 Ce at 2.91 Å and 3 Tl (1 at 3.26, 1 at 3.76 and 1 at 3.82 Å). S2 and S3 have 1 P at 2.01 to 2.02 Å, 1 Ce at 2.89 to 2.96 Å and 2 Tl at 3.47 to 3.73 Å. S4 has 1 P at 2.00 Å, 3 Tl (1 at 3.20 and 2 at 3.38 Å) and 1 Ce at 3.35 Å. S5 has 1 P at 2.05 Å, 2 Ce at 3.01 and 3.08 Å and 1 Tl at 3.48 Å. S6 has 1 P at 2.03 Å, 1 Ce at 2.94 Å and 3 Tl (1 at 3.15, 1 at 3.51 and 1 at 3.54 Å). S7 has 1 P at 2.03 Å, 1 Ce at 2.95 Å and 2 Tl at 3.18 and 3.25 Å. The shortest Ce–P distance is 3.45 Å and Tl–P 3.58 Å.", "Formation energy: −0.998 eV per atom, from hcp Tl (space group P6_3/mmc), distorted fcc Ce (space group I4/mmm, ferromagnetic in the lowest state that our search found in r²SCAN0), black P (space group Cmce; measured enthalpies usually start from red P or else from white P, which lies higher) and orthorhombic S₈ (space group Fddd).", "Magnetism: ferromagnetic, with a net moment of 1.00 μB per formula unit (μ₀M = 0.037 T). The moments within atomic spheres, whose radii are about 0.4 of each atom's shortest bond and so grow with it, are Ce 0.99 μB. This order is the lowest that a search in r²SCAN found from six collinear starts. r²SCAN0 didn't give both parallel and opposed spins in states that can be compared, so no energy between orders is given.", "r²SCAN had relaxed the crystal to 26.38 Å³ per atom.", "Band gap (r²SCAN0): 4.18 eV, indirect, from Γ to the zone-boundary point k = (0.5, 0, 0). Both edges belong to the majority spin. The least direct gap within one spin is 4.20 eV, at the zone-boundary point k = (0.5, 0, 0). Spin–orbit coupling, which is left out, may narrow this gap. In our tests on 202 insulators with thallium, pooled over methods from PBE and r²SCAN to hybrids and G₀W₀, it took 0.15 eV off the gap in the median, and up to 1.0. On this structure r²SCAN's gap is 0.97 eV, and direct. Here k is in the reciprocal axes of the conventional cell."]}, "run_times": {"this_calculation": ["The learned potential PET-MAD, first guess at the structure, which DFT may not use (48 atoms): 18 s on 4 vCPUs (AMD EPYC).", "r²SCAN single point, 8 runs (48 atoms): from 95 s to 11 min (both of those: 12 k-points, spin-polarised, light settings) on 16 vCPUs, summing to 44 min.", "r²SCAN single point, 2 runs (48 atoms, spin-polarised): 14 min (36 k-points) and 17 min (48 k-points) on 32 vCPUs (Intel Xeon).", "r²SCAN relaxation, with its SCF unconverged, 2 runs (48 atoms, spin-polarised): 5.8 min (18 k-points) and 9.0 min (36 k-points) on 16 vCPUs (AMD EPYC).", "r²SCAN relaxation, 2 runs (48 atoms, spin-polarised): 15 min (36 k-points, 2 steps) and 37 min (18 k-points, 14 steps) on 32 vCPUs (AMD EPYC).", "r²SCAN relaxation (48 atoms, 36 k-points, spin-polarised, 2 steps): 34 min on 16 vCPUs (Intel Xeon).", "r²SCAN0 single point, 5 runs (48 atoms, spin-polarised): from 21 min (4 k-points) to 1.8 h (6 k-points) on 32 vCPUs, summing to 6.0 h.", "PBEsol+U single point, with its SCF unconverged, 4 runs (48 atoms, 4 k-points, spin-polarised): 9.0 to 21 min each on 4 vCPUs (AMD EPYC), summing to 58 min.", "PBEsol+U single point, 2 runs (48 atoms, 4 k-points, spin-polarised): 5.5 to 5.8 min each on 16 vCPUs (AMD EPYC).", "PBEsol+U single point, 2 runs (48 atoms, 4 k-points, spin-polarised): 68 to 70 s each on 4 vCPUs (AMD EPYC).", "PBEsol+U search for the lowest filling of the orbitals, 2 runs (48 atoms, 4 k-points, spin-polarised, light settings): 3.7 to 4.9 min each on 4 vCPUs (AMD EPYC).", "r²SCAN0 relaxation (48 atoms, 6 k-points, spin-polarised, 5 steps): 5.2 h on 32 vCPUs (Intel Xeon).", "r²SCAN single point, with its SCF unconverged (48 atoms, 36 k-points, spin-polarised): 6.9 min on 16 vCPUs (AMD EPYC).", "r²SCAN0 relaxation, with its SCF unconverged, 3 runs (48 atoms, 6 k-points, spin-polarised): 7.8 to 15 min each on 32 vCPUs, summing to 34 min.", "r²SCAN0 relaxation, unfinished (48 atoms, 6 k-points, spin-polarised): 10 h on 32 vCPUs (Intel Xeon).", "r²SCAN single point with band energies, 2 runs (48 atoms, 36 k-points, spin-polarised): 10 min (bands at 52 k-points) and 11 min (bands at 28 k-points) on 32 vCPUs (AMD EPYC).", "r²SCAN0 single point with band energies (48 atoms, 4 k-points, bands at 2 k-points, spin-polarised): 23 min on 32 vCPUs (AMD EPYC).", "Together these used 798 vCPU-hours."]}}